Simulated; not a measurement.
{"series": "Guests in place of Si at 0.0 and 3.8 Å in CoSi₂(110)", "what_changes": "the guest", "about": "These values are gathered from the members' own records, and the series may have further members that aren't given here. A pair of members is compared in the methods that have both. The methods disagree on it if two put it in opposite orders, each by more than any stated margin, and it's otherwise too close to tell if one is within that margin. Signs are counted likewise. A percentage is null where the mean size is within the margin. Agreement between methods doesn't show that they're right.", "quantities": [{"quantity": "the formation energy at the inner site, in eV", "methods_and_checks": ["Plane-wave PAW DFT in VASP 6.6.1, with its usual datasets at 450 eV. rev-vdW-DF2 made the structures, from the proposals of the learned potential PET-MAD. RPBE, BEEF-vdW and r²SCAN+rVV10 are single points on those, with all lengths scaled to each one's own lattice. The face is an ideal one, in a small cell with no other defect, and energies are electronic unless they say otherwise. The outer site is that element's outermost, and the inner one the deepest that was calculated on the same sublattice, each with its depth under the face's outermost atoms. B, C, N, O, P, S, the halogens, Ga, As, In and Sb are counted from their hydrides less H2, H from H2, Mn from its free atom, and the rest from their solids. Our check against measurements, mostly quoted ones, had only lone atoms in pure metals, with no halogen and only two on a lattice site. It added the interstitials' zero-point energies. For the deepest H's energy against the enthalpy of solution in the bulk, in 14 cases (H), rev-vdW-DF2 was off by a mean 0.11 eV (24% of their mean size), and by 21% in the changes between them, which met our mark. The first figure is 42% in RPBE, 52% in BEEF-vdW and 23% in r²SCAN+rVV10. For the face's state against the deepest, beside the enthalpy of segregation, in 15 cases (C, S, Si and H), rev-vdW-DF2 was off by a mean 0.29 eV (23% of their mean size), and by 56% in the changes between them, which missed our mark. The first figure is 25% in RPBE, 25% in BEEF-vdW and 30% in r²SCAN+rVV10. Those on a lattice site were off by 0.70 eV (50%) and 0.75 eV (79%), against measurements that we had marked beforehand as weak."], "members": [{"member": "H", "note": "At 0.0 Å the guest lies 1.0 Å off the site, at the side of the vacancy, whose own cost these energies include. The state at 0.0 Å isn't the lowest that was found. A structure with the guest over 2.4 Å from the site lies 0.17 eV lower, in rev-vdW-DF2 on the structures' mesh, and such structures weren't sought for themselves.", "rev-vdW-DF2": 2.03, "RPBE": 1.99, "BEEF-vdW": 2.0, "r²SCAN+rVV10": 2.2}, {"member": "B"}, {"member": "C", "note": "At 0.0 Å the guest lies 0.8 Å off the site, beside or over the vacancy, rather than in it.", "rev-vdW-DF2": 3.72, "RPBE": 4.08, "BEEF-vdW": 3.82, "r²SCAN+rVV10": 4.1}, {"member": "O", "note": "At 0.0 Å the guest lies 1.0 Å off the site, beside or over the vacancy, rather than in it. At 3.8 Å the guest lies 1.1 Å off the site, beside or over the vacancy, rather than in it. The state at 0.0 Å isn't the lowest that was found. A structure with the guest over 2.4 Å from the site lies 0.51 eV lower, in rev-vdW-DF2 on the structures' mesh, and such structures weren't sought for themselves. The state at 1.9 Å isn't the lowest that was found. A structure with the guest over 2.4 Å from the site lies 0.16 eV lower, in rev-vdW-DF2 on the structures' mesh, and such structures weren't sought for themselves.", "rev-vdW-DF2": 2.76, "RPBE": 3.07, "BEEF-vdW": 2.82, "r²SCAN+rVV10": 3.13}, {"member": "F", "note": "At 0.0 Å the guest lies 2.4 Å off the site, beside or over the vacancy, rather than in it. The state at 1.9 Å isn't the lowest that was found. A structure with the guest over 2.4 Å from the site lies 2.49 eV lower, in rev-vdW-DF2 on the structures' mesh, and such structures weren't sought for themselves.", "rev-vdW-DF2": 2.82, "RPBE": 3.11, "BEEF-vdW": 2.8, "r²SCAN+rVV10": 3.12}, {"member": "Mg", "rev-vdW-DF2": 1.13, "RPBE": 1.17, "BEEF-vdW": 1.16, "r²SCAN+rVV10": 1.45}, {"member": "Al", "rev-vdW-DF2": 0.03, "RPBE": 0.05, "BEEF-vdW": 0.03}, {"member": "P", "BEEF-vdW": -0.05}, {"member": "S"}, {"member": "Cl", "note": "At 0.0 Å the guest lies 1.3 Å off the site, beside or over the vacancy, rather than in it. The state at 0.0 Å isn't the lowest that was found. A structure with the guest over 2.4 Å from the site lies 0.16 eV lower, in rev-vdW-DF2 on the structures' mesh, and such structures weren't sought for themselves.", "rev-vdW-DF2": 3.02, "RPBE": 3.65, "BEEF-vdW": 3.33, "r²SCAN+rVV10": 3.53}, {"member": "Sc"}, {"member": "Ti"}, {"member": "Ni", "note": "At 0.0 Å the guest lies 2.3 Å off the site, beside or over the vacancy, rather than in it. The state at 0.0 Å isn't the lowest that was found. A structure with the guest over 2.4 Å from the site lies 0.10 eV lower, in rev-vdW-DF2 on the structures' mesh, and such structures weren't sought for themselves.", "RPBE": 0.9}, {"member": "Cu", "rev-vdW-DF2": 1.38, "RPBE": 1.34, "BEEF-vdW": 1.37, "r²SCAN+rVV10": 1.64}, {"member": "Ga"}, {"member": "Ge"}, {"member": "As", "rev-vdW-DF2": -0.01}, {"member": "Br", "note": "At 0.0 Å the guest lies 1.3 Å off the site, beside or over the vacancy, rather than in it. The state at 1.9 Å isn't the lowest that was found. A structure with the guest over 2.4 Å from the site lies 2.21 eV lower, in rev-vdW-DF2 on the structures' mesh, and such structures weren't sought for themselves.", "rev-vdW-DF2": 3.12, "RPBE": 3.75, "BEEF-vdW": 3.46, "r²SCAN+rVV10": 3.7}, {"member": "Zr", "rev-vdW-DF2": 0.4}, {"member": "Nb"}, {"member": "Mo", "note": "At 0.0 Å the guest lies 2.3 Å off the site, beside or over the vacancy, rather than in it.", "RPBE": 0.7}, {"member": "Ru", "note": "The state at 0.0 Å isn't the lowest that was found. A structure with one of the film's atoms moved by over 1.5 Å lies 0.89 eV lower, in rev-vdW-DF2 on the structures' mesh, and such structures weren't sought for themselves."}, {"member": "In", "BEEF-vdW": -0.02, "r²SCAN+rVV10": 0.0}, {"member": "Sn", "rev-vdW-DF2": 1.63, "RPBE": 1.71, "BEEF-vdW": 1.72, "r²SCAN+rVV10": 1.77}, {"member": "I", "note": "At 0.0 Å the guest lies 1.2 Å off the site, beside or over the vacancy, rather than in it.", "rev-vdW-DF2": 3.37, "RPBE": 4.02, "BEEF-vdW": 3.67, "r²SCAN+rVV10": 3.82}, {"member": "Hf", "r²SCAN+rVV10": 0.5}, {"member": "Ta", "rev-vdW-DF2": 0.5}, {"member": "W", "note": "At 0.0 Å the guest lies 2.3 Å off the site, beside or over the vacancy, rather than in it.", "rev-vdW-DF2": 1.02, "RPBE": 0.99, "BEEF-vdW": 1.08, "r²SCAN+rVV10": 1.16}]}, {"quantity": "the energy at the outer site over that at the inner, in eV", "methods_and_checks": ["Plane-wave PAW DFT in VASP 6.6.1, with its usual datasets at 450 eV. rev-vdW-DF2 made the structures, from the proposals of the learned potential PET-MAD. RPBE, BEEF-vdW and r²SCAN+rVV10 are single points on those, with all lengths scaled to each one's own lattice. The face is an ideal one, in a small cell with no other defect, and energies are electronic unless they say otherwise. The outer site is that element's outermost, and the inner one the deepest that was calculated on the same sublattice, each with its depth under the face's outermost atoms. B, C, N, O, P, S, the halogens, Ga, As, In and Sb are counted from their hydrides less H2, H from H2, Mn from its free atom, and the rest from their solids. Our check against measurements, mostly quoted ones, had only lone atoms in pure metals, with no halogen and only two on a lattice site. It added the interstitials' zero-point energies. For the deepest H's energy against the enthalpy of solution in the bulk, in 14 cases (H), rev-vdW-DF2 was off by a mean 0.11 eV (24% of their mean size), and by 21% in the changes between them, which met our mark. The first figure is 42% in RPBE, 52% in BEEF-vdW and 23% in r²SCAN+rVV10. For the face's state against the deepest, beside the enthalpy of segregation, in 15 cases (C, S, Si and H), rev-vdW-DF2 was off by a mean 0.29 eV (23% of their mean size), and by 56% in the changes between them, which missed our mark. The first figure is 25% in RPBE, 25% in BEEF-vdW and 30% in r²SCAN+rVV10. Those on a lattice site were off by 0.70 eV (50%) and 0.75 eV (79%), against measurements that we had marked beforehand as weak."], "members": [{"member": "H", "note": "At 0.0 Å the guest lies 1.0 Å off the site, at the side of the vacancy, whose own cost these energies include. The state at 0.0 Å isn't the lowest that was found. A structure with the guest over 2.4 Å from the site lies 0.17 eV lower, in rev-vdW-DF2 on the structures' mesh, and such structures weren't sought for themselves.", "rev-vdW-DF2": -0.8, "BEEF-vdW": -0.82, "r²SCAN+rVV10": -0.94}, {"member": "B", "RPBE": -0.23}, {"member": "C", "note": "At 0.0 Å the guest lies 0.8 Å off the site, beside or over the vacancy, rather than in it.", "rev-vdW-DF2": -0.34, "BEEF-vdW": -0.39, "r²SCAN+rVV10": -0.44}, {"member": "O", "note": "At 0.0 Å the guest lies 1.0 Å off the site, beside or over the vacancy, rather than in it. At 3.8 Å the guest lies 1.1 Å off the site, beside or over the vacancy, rather than in it. The state at 0.0 Å isn't the lowest that was found. A structure with the guest over 2.4 Å from the site lies 0.51 eV lower, in rev-vdW-DF2 on the structures' mesh, and such structures weren't sought for themselves. The state at 1.9 Å isn't the lowest that was found. A structure with the guest over 2.4 Å from the site lies 0.16 eV lower, in rev-vdW-DF2 on the structures' mesh, and such structures weren't sought for themselves.", "rev-vdW-DF2": -1.49, "RPBE": -1.62, "BEEF-vdW": -1.72, "r²SCAN+rVV10": -1.75}, {"member": "F", "note": "At 0.0 Å the guest lies 2.4 Å off the site, beside or over the vacancy, rather than in it. The state at 1.9 Å isn't the lowest that was found. A structure with the guest over 2.4 Å from the site lies 2.49 eV lower, in rev-vdW-DF2 on the structures' mesh, and such structures weren't sought for themselves.", "rev-vdW-DF2": -2.62, "RPBE": -2.91, "BEEF-vdW": -2.8, "r²SCAN+rVV10": -2.89}, {"member": "Mg", "rev-vdW-DF2": -1.05, "RPBE": -0.97, "BEEF-vdW": -1.05}, {"member": "Al", "rev-vdW-DF2": -0.06, "RPBE": -0.01, "BEEF-vdW": -0.04, "r²SCAN+rVV10": -0.1}, {"member": "P"}, {"member": "S", "rev-vdW-DF2": -1.39, "RPBE": -1.46, "BEEF-vdW": -1.51, "r²SCAN+rVV10": -1.52}, {"member": "Cl", "note": "At 0.0 Å the guest lies 1.3 Å off the site, beside or over the vacancy, rather than in it. The state at 0.0 Å isn't the lowest that was found. A structure with the guest over 2.4 Å from the site lies 0.16 eV lower, in rev-vdW-DF2 on the structures' mesh, and such structures weren't sought for themselves.", "rev-vdW-DF2": -2.76, "RPBE": -3.01, "BEEF-vdW": -3.05, "r²SCAN+rVV10": -3.17}, {"member": "Sc", "rev-vdW-DF2": -0.84, "BEEF-vdW": -0.9, "r²SCAN+rVV10": -1.14}, {"member": "Ti", "rev-vdW-DF2": 0.34, "r²SCAN+rVV10": 0.23}, {"member": "Ni", "note": "At 0.0 Å the guest lies 2.3 Å off the site, beside or over the vacancy, rather than in it. The state at 0.0 Å isn't the lowest that was found. A structure with the guest over 2.4 Å from the site lies 0.10 eV lower, in rev-vdW-DF2 on the structures' mesh, and such structures weren't sought for themselves.", "rev-vdW-DF2": -0.38, "RPBE": -0.5, "BEEF-vdW": -0.6, "r²SCAN+rVV10": -0.57}, {"member": "Cu", "rev-vdW-DF2": -0.48, "RPBE": -0.55, "r²SCAN+rVV10": -0.57}, {"member": "Ga", "BEEF-vdW": -0.6, "r²SCAN+rVV10": -0.51}, {"member": "Ge", "rev-vdW-DF2": -0.65, "RPBE": -0.65, "BEEF-vdW": -0.71, "r²SCAN+rVV10": -0.6}, {"member": "As", "rev-vdW-DF2": -1.14, "RPBE": -1.16, "BEEF-vdW": -1.19, "r²SCAN+rVV10": -1.19}, {"member": "Br", "note": "At 0.0 Å the guest lies 1.3 Å off the site, beside or over the vacancy, rather than in it. The state at 1.9 Å isn't the lowest that was found. A structure with the guest over 2.4 Å from the site lies 2.21 eV lower, in rev-vdW-DF2 on the structures' mesh, and such structures weren't sought for themselves.", "rev-vdW-DF2": -3.23, "RPBE": -3.43, "BEEF-vdW": -3.51, "r²SCAN+rVV10": -3.7}, {"member": "Zr", "rev-vdW-DF2": -0.64, "RPBE": -0.65, "BEEF-vdW": -0.71, "r²SCAN+rVV10": -0.97}, {"member": "Nb", "RPBE": 0.39}, {"member": "Mo", "note": "At 0.0 Å the guest lies 2.3 Å off the site, beside or over the vacancy, rather than in it.", "rev-vdW-DF2": 0.66}, {"member": "Ru", "note": "The state at 0.0 Å isn't the lowest that was found. A structure with one of the film's atoms moved by over 1.5 Å lies 0.89 eV lower, in rev-vdW-DF2 on the structures' mesh, and such structures weren't sought for themselves.", "rev-vdW-DF2": 0.5}, {"member": "In", "rev-vdW-DF2": -1.65, "RPBE": -1.67, "BEEF-vdW": -1.78, "r²SCAN+rVV10": -1.73}, {"member": "Sn", "rev-vdW-DF2": -1.7, "RPBE": -1.68, "BEEF-vdW": -1.78, "r²SCAN+rVV10": -1.74}, {"member": "I", "note": "At 0.0 Å the guest lies 1.2 Å off the site, beside or over the vacancy, rather than in it.", "rev-vdW-DF2": -3.91, "RPBE": -3.99, "BEEF-vdW": -4.07, "r²SCAN+rVV10": -4.28}, {"member": "Hf", "BEEF-vdW": -0.38}, {"member": "Ta", "rev-vdW-DF2": 0.57, "RPBE": 0.55}, {"member": "W", "note": "At 0.0 Å the guest lies 2.3 Å off the site, beside or over the vacancy, rather than in it.", "RPBE": 0.7, "r²SCAN+rVV10": 0.8}]}]}